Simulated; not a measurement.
{"formula": "W3Mo", "space_group": "Fm-3m", "property": "surface energy and work function", "of": {"face": "(1 0 0)", "terminations": ["WMo, with 2 W at 1.58 Å beneath it as cut", "2 W, with WMo at 1.58 Å beneath it as cut"]}, "method": {"name": "r²SCAN on a slab", "program": "dft", "known_error": "In our r²SCAN tests, work functions were 0.2 eV too low on average and up to 0.7 (37 faces of 16 crystals), and five elements' mean surface energies within 21% of measurement; compounds' are untested."}, "notes": ["The surface stress is rough: in our test on one face of a metal, it went from 0.8 to 1.9 N/m with the mesh and the thickness.", "The cut breaks 30.0 W–Mo (2.74 to 3.16 Å) and 30.0 W–W (2.74 to 3.16 Å) bonds per nm², for the two new faces together.", "The slab's two sides differ, so its energy and stress are their means, and any pair of numbers is in the order of the terminations.", "The slab is bare and stoichiometric. A learned potential (PET-OMat) chose its cut and starting positions, from which r²SCAN relaxed it, with its middle held. A reconstruction may have been missed, and no other thickness was tried.", "The values leave out spin–orbit coupling."], "structure": {"cell": {"a": 6.329}, "sites": [["W", "4a", 0, 0, 0], ["W", "8c", 0.25, 0.25, 0.25], ["Mo", "4b", 0.5, 0.5, 0.5]], "relaxed_in": "r²SCAN", "starting_structure": "a calculated one from the Open Quantum Materials Database", "slab": {"atoms": 20, "thickness_A": 15.8, "surface_cell": {"a": 4.48, "b": 4.48, "gamma": 90.0}}}, "values": {"mean_surface_energy_J_per_m2": 4.19, "work_function_eV": [3.95, 4.07], "mean_tensile_surface_stress_averaged_over_directions_N_per_m": 2.6, "outer_atoms_move_out_from_slab_middle_A": [{"W": -0.17, "Mo": -0.16}, {"W": -0.17}]}, "ground_state": {"method": "r²SCAN", "program": "dft", "energy_above_hull_meV_per_atom": 2, "magnetic_order": "none"}, "notes_on_the_results": {"notes": ["Another cut of this face gives 4.13 J/m², as the mean of its two sides.", "Another cut of this face gives 4.05 J/m²."]}, "run_times": {"this_property": ["The learned potential PET-OMat, first guess at the structure, which DFT may not use (4 atoms): 11 s on 4 vCPUs (AMD EPYC).", "The learned potential PET-OMat, screening and relaxations of candidate slabs, 3 runs (at most 112 atoms): from 17 s (1 face) to 49 s (8 faces) on 16 vCPUs, summing to 1.8 min.", "r²SCAN relaxation in a fixed cell, 6 runs (cell with vacuum): from 18 s (16 atoms, 81 k-points, 6 steps) to 2.6 min (40 atoms, 45 k-points, 7 steps) on 16 vCPUs (AMD EPYC), summing to 5.6 min.", "r²SCAN single point, 8 runs: from 11 s (16 atoms, 169 k-points, cell with vacuum) to 2.0 min (40 atoms, 91 k-points, cell with vacuum) on 16 vCPUs (AMD EPYC), summing to 5.3 min.", "r²SCAN single point, 4 runs: from 26 s (4 atoms, 3,042 k-points) to 48 s (4 atoms, 3,393 k-points) on 4 vCPUs (AMD EPYC), summing to 2.5 min.", "Together these used 3.5 vCPU-hours.", "These runs were for 6 cuts of its faces together."]}}